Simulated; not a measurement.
{"formula": "Ca4Ag3In", "space_group": "R-3m", "property": "Bader charges", "method": {"name": "r²SCAN, with Bader's analysis of the density", "program": "our DFT code", "known_error": "In our tests on over 100 crystals, our DFT code's and VASP's mean charges of an element differed by 0.01 e in the median, and by about 0.3 e at most, in perchlorates, where our DFT code's match a calculation with all the electrons."}, "notes": ["A Bader charge is not an oxidation state: in a salt it's usually smaller, and in an alloy it also counts how the atoms share the space.", "Our own script averages the atoms' charges, and gives any maximum of the density on a bond between two like atoms of a non-metal or metalloid to those atoms.", "Electrons between the atoms, as in an electride, count as an atom's unless the density has a maximum there."], "structure": {"cell": {"a": 5.28, "c": 25.696}, "sites": [["Ca", "6c", 0, 0, 0.1225], ["Ca", "6c", 0, 0, 0.3731], ["Ag", "3a", 0, 0, 0], ["Ag", "6c", 0, 0, 0.2473], ["In", "3b", 0, 0, 0.5]], "relaxed_in": "r²SCAN", "starting_structure": "a calculated one from the Alexandria database"}, "values": {"mean_charges_e": {"Ca": 1.34, "Ag": -1.28, "In": -1.51}, "mean_basin_volumes_Å3": {"Ca": 15.2, "Ag": 35.2, "In": 40.4}}, "ground_state": {"method": "r²SCAN", "program": "our DFT code", "energy_above_hull_meV_per_atom": 18, "magnetic_order": "none"}, "run_times": {"this_property": ["Our DFT code, r²SCAN single point with Bader charges (8 atoms, 500 k-points): 20 s on 4 vCPUs (AMD EPYC)."]}}